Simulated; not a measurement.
{"film": "amorphous InGaZnO₄", "defect": "one H in an oxygen vacancy", "method": "Plane-wave PAW DFT in VASP 6.6.1, with the potentials In_d, Ga_d_GW, Zn, O and H, at 450 eV, in a periodic amorphous cell of about 72 metal atoms, made self-consistent at the one k-point (¼, ¼, ¼). Each run begins with a rough one in PBEsol, which in a charged cell gives a BRMIX warning, as it starts from neutral atoms. Every run is a single point at a structure that r²SCAN relaxed in our DFT code, in a cell that a learned potential had quenched. A defect's structure is a minimum from a search about one site. It needn't be the lowest there, nor its charge the stable one. The cell has one defect for about 100 O, and a uniform background cancels any charge. Its O are matched to the perfect film's by the least movement, which also names any vacant site, and a distance from the defect is from the nearest of that site and its H. r²SCAN and LAK are meta-GGAs, and HSE06 is a screened hybrid. A quadrupole coupling, as NMR sees it, is C_Q = eQV_zz/h, where V_zz is the largest principal value in size of the electric field gradient at the nucleus, with the atoms at rest and no spin. η is that tensor's asymmetry, from 0 to 1, and near 1 the sign of C_Q means little. Q is 2.85783 for ²H, −25.58 for ¹⁷O, 772 for ¹¹⁵In, 107 for ⁷¹Ga and 122 for ⁶⁷Zn, in mb (Pyykkö, Mol. Phys. 116, 1328, 2018), the last good to 8%. The cores are frozen, so their polarisation is left out. The atoms described are any H, any hydroxyl's O, the nearest metal to any H on metal and, where electrons are trapped, the nearby metal or pair of metals whose spheres gain most s electrons in r²SCAN. Beside an H, those must also match the metals that hold the electrons in our DFT code. If that leaves no O or no metal, the most changed one is added, which is that within 4 Å whose 1s level the defect moves most, up or down. In, Ga and Zn count as bonded to O within 2.65, 2.35 and 2.5 Å, and to H within 2.45, 2.2 and 2.25, and H to O within 1.3.", "film's_making": "The film is modelled by 8 cubic, periodic and stoichiometric cells of 168 atoms, with no surface and no hydrogen of their own. A learned potential cooled each from a melt, at 10 K/ps from 1,900 to 700 K, at no pressure. r²SCAN relaxed the cells to zero pressure, though a cube keeps a shear stress of about 1 GPa, and aged them: it put a vacancy (neutral, and +2) or a proton at each O, or a hydride beside each metal atom, relaxed, undid that and relaxed again, and kept any form that was over 0.04 eV lower with no O–O or metal–metal bond. A wider search can still find lower ones. A sputtered or ALD film isn't made so, and its structure may differ.", "known_errors": "Against PySCF's r²SCAN with all electrons in 11 small molecules, the gradients at In, Ga and Zn were on average 10 to 12% too small with the usual potentials, and 2 to 4% with semicore ones, which free the next s and p shells. With either they were about 4% too small at O, and 3% too large at H. In four cells of amorphous InGaZnO₄, semicore potentials raised In's by 10%, Ga's by 9% and Zn's by 4%. No value here is corrected for that. In five defects' cells with the usual potentials, a cutoff of 600 eV or four k-points moved an element's in r²SCAN by under 1% on average. No larger cell was tried, and no second code has repeated a film.", "lab_check": "Against seven measured couplings of Zn, Ga and O in crystalline oxides and hydroxides, r²SCAN's median miss was 20%, which misses our bar of 15%, LAK's 20% and HSE06's 18%. r²SCAN's were 20 to 26% too small at three Ga, 43% at the one Zn, and up to 17% too large at three O. With semicore potentials, which we tried afterwards, its median miss was 18%. We found none at In or H, or in a film.", "series": "Quadrupole couplings: single H atoms in oxygen vacancies in amorphous InGaZnO₄", "cell": {"name": "cell 6, site 161", "atoms_with_no_defect": "In24 Ga24 Zn24 O96", "side_Å": 12.75, "film's_density_g/cm³": 5.84}, "charge": "+1", "hydrogen_is": "H on metal", "metals_about_the_vacant_site_in_the_perfect_film": "InGa3", "atoms_within_4_Å_of_the_defect_or_described_below,_by_their_numbers_in_this_cell,_xyz_in_Å": "the vacant site: 0.20 -0.69 0.45; H 167: 0.00 0.00 0.00; Ga 42: -1.45 0.46 0.40; Ga 28: 0.85 -2.06 -1.30; O 140: 0.16 -3.04 0.17; O 95: 2.35 -1.47 -0.28; Ga 35: 0.08 -2.60 1.96; In 22: 2.46 0.36 0.74; O 150: 1.87 1.94 -0.50; O 103: -2.63 -1.00 0.09; O 142: -1.61 0.91 2.17; O 147: -0.11 -1.22 3.28; O 101: -2.24 1.80 -0.60; O 104: -0.95 -1.81 -2.20; O 125: 1.28 1.52 2.39; O 97: 1.42 -0.68 -2.70; In 4: 1.80 1.46 -2.50; Ga 31: -2.67 -1.47 -1.68; O 128: -1.66 -3.18 2.16; O 135: 3.01 -0.69 2.62; O 96: 1.56 -3.32 2.75; Zn 50: -0.17 -0.78 -3.72; O 145: -0.16 2.42 -2.97; In 13: -0.31 0.94 3.90; Ga 30: -1.74 2.78 -2.06; Zn 58: -1.37 -4.26 0.27", "nuclei": [{"nucleus": "²H of atom 167", "is": "an H on metal", "neighbours_(and_how_many_O_each_metal_has)": "Ga at 1.58 Å (3 O); nearest O at 2.75 and 2.78 Å", "C_Q_MHz": {"r²SCAN": 0.076, "LAK": 0.08, "HSE06": 0.076}, "η": {"r²SCAN": 0.07, "LAK": 0.07, "HSE06": 0.07}}, {"nucleus": "¹⁷O of atom 95", "is": "the most changed O within 4 Å", "neighbours_(and_how_many_O_each_metal_has)": "Ga at 1.91 Å (5 O), In at 2.10 Å (5 O), In at 2.17 Å (6 O)", "from_the_defect_Å": 2.4, "in_the_perfect_film": "Ga at 1.92 Å (6 O), In at 2.10 Å (6 O), In at 2.12 Å (6 O)", "moved_from_there_Å": 0.23, "in_the_perfect_film_in_r²SCAN": {"C_Q_MHz": 5.34, "η": 0.13}, "C_Q_MHz": {"r²SCAN": 6.3, "LAK": 5.93, "HSE06": 6.55}, "η": {"r²SCAN": 0.18, "LAK": 0.18, "HSE06": 0.17}}, {"nucleus": "⁷¹Ga of atom 42", "is": "the nearest metal to an H on metal", "neighbours": "O at 1.83, 1.85 and 1.90 Å; H at 1.58 Å; nearest metal Ga at 3.09 Å", "from_the_defect_Å": 1.58, "in_the_perfect_film": "O at 1.83, 1.85, 1.88 and 1.89 Å; nearest metal Ga at 3.08 Å", "moved_from_there_Å": 0.18, "in_the_perfect_film_in_r²SCAN": {"C_Q_MHz": 15.8, "η": 0.19}, "C_Q_MHz": {"r²SCAN": -14.7, "LAK": -14.5, "HSE06": -15.0}, "η": {"r²SCAN": 0.95, "LAK": 0.97, "HSE06": 0.95}}], "other_atoms_within_4_Å": {"columns": "the atom (and its neighbours), its distance from the defect in Å, C_Q in MHz in the perfect film in r²SCAN, the same here in r²SCAN, LAK and HSE06, and η here in r²SCAN", "rows": ["Ga 28 (5 O, was 6 O) 2.32 12.1 16.5 16.7 17.0 0.25", "O 140 (Ga2Zn, was InGa2Zn2) 2.36 1.46 4.43 4.17 4.58 0.42", "Ga 35 (4 O, was 5 O) 2.43 -7.1 31.7 31.6 32.8 0.28", "In 22 (5 O, was 6 O) 2.51 -153 189 186 199 0.79", "O 150 (In3) 2.75 4.27 4.42 4.02 4.69 0.54", "O 103 (Ga2Zn) 2.81 5.37 5.36 5.01 5.57 0.43", "O 142 (In2Ga) 2.85 5.43 5.53 5.10 5.81 0.38", "O 147 (In3Ga) 2.89 2.01 -2.72 -2.64 2.83 0.96", "O 101 (Ga2Zn) 2.94 5.63 5.25 4.92 5.43 0.66", "O 104 (Ga2Zn2) 3.00 -4.25 -4.47 -4.28 -4.64 0.47", "O 125 (In2GaZn) 3.11 2.77 2.81 2.65 2.93 0.45", "O 97 (InGa2Zn) 3.12 2.21 2.43 2.29 2.55 0.28", "In 4 (6 O) 3.41 168 175 173 184 0.93", "Ga 31 (4 O) 3.48 17.6 17.5 17.4 18.2 0.76", "O 128 (InGaZn2) 3.55 3.50 3.71 3.42 3.89 0.40", "O 135 (In2GaZn) 3.55 -3.03 -3.01 -2.87 -3.15 0.44", "O 96 (In2GaZn) 3.75 3.29 2.56 2.39 2.67 0.93", "Zn 50 (4 O) 3.81 -21.5 -21.7 -22.0 -22.8 0.69", "O 145 (In3Ga) 3.83 -2.02 -2.27 -2.11 -2.38 0.70", "In 13 (6 O) 3.84 -203 -188 -187 -197 0.44", "Ga 30 (4 O) 3.87 -13.6 -14.2 -14.1 -14.9 0.89", "Zn 58 (4 O) 3.91 47.5 46.3 47.2 46.5 0.33"]}, "run_times": ["r²SCAN ground state, with core levels and field gradients, in VASP, 2 runs (168 atoms): 497 to 658 s each on 16 vCPUs (AMD EPYC, Intel Xeon).", "LAK ground state, with core levels and field gradients, in VASP (168 atoms): 771 s on 16 vCPUs (AMD EPYC).", "HSE06 ground state, with core levels and field gradients, in VASP (168 atoms): 3,584 s on 16 vCPUs (AMD EPYC)."]}